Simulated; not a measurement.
{"formula": "SnSe", "space_group": "Cmcm", "property": "band gap", "method": {"name": "HSE06, without phonons or spin–orbit coupling, but for the values that name the coupling", "program": "dft", "known_error": "In our tests on 27 semiconductors to which it gave under 1 eV, HSE06 missed the measured gap by 0.2 eV on average."}, "notes": ["HSE06's band edges were sought on its k-mesh, at points where the ground state's bands lie at or near their edges, and where its own levels pointed to a narrower gap. So a place that symmetry doesn't fix is usually taken from those bands, and is only rough.", "The change that spin–orbit coupling makes to the gap is from HSE06 made self-consistent with it.", "Coordinates of k are in the reciprocal axes of the conventional cell.", "The remaining notes are on the crystal's structure and ground state.", "A crystal with this formula and space group has been made, but this one began from another, predicted structure, and needn't have the same arrangement of atoms."], "caution": "The crystal's structure or ground state is in some doubt; see the notes after the results.", "structure": {"cell": {"a": 3.854, "b": 11.49, "c": 6.038}, "sites": [["Sn", "4c", 0, 0.1563, 0.25], ["Se", "4c", 0, 0.8217, 0.25]], "relaxed_in": "r²SCAN+rVV10", "starting_structure": "a calculated one from the Materials Project"}, "values": {"band_gap_eV": 0.78, "gap_type": "indirect", "valence_top_at": "near k = (0.1, 1, 0)", "conduction_bottom_at": "near k = (0.37, 0, 0)", "least_direct_gap_eV": 1.32, "least_direct_gap_at": "zone-boundary point k = (0, 1, 0)", "band_gap_with_spin_orbit_eV": 0.76, "least_direct_gap_with_spin_orbit_eV": 1.28}, "measured": ["Measured on SnSe (α, Pnma): band gap 0.86 eV.", "Measured on SnSe (phase not stated): band gap 0.9 eV (indirect, bulk).", "Measured on SnSe (B29, Pnma): band gap 0.88 eV.", "Measured on SnSe (orthorhombic (GeS-type, Pnma)): smallest direct gap 1.07 eV (single crystal, 20 K, photoreflectance)."], "ground_state": {"method": "r²SCAN+rVV10", "program": "dft", "energy_above_hull_meV_per_atom": 128, "band_gap_eV": 0.39, "band_gap_with_spin_orbit_eV": 0.38, "magnetic_order": "none"}, "notes_on_the_results": {"notes": ["The remaining notes are on the crystal's structure and ground state.", "The crystal lies 128 meV per atom above another structure of this formula, one from the Materials Project in space group Pnma."]}, "run_times": {"this_property": ["HSE06 single point with band energies, 2 runs (4 atoms): 7 s (36 k-points, bands at 2 k-points) and 10 s (144 k-points, bands at 4 k-points) on 16 vCPUs (AMD EPYC).", "HSE06+SOC single point with band energies (4 atoms, 36 k-points, bands at 2 k-points): 29 s on 16 vCPUs (AMD EPYC).", "Together these used 12 vCPU-minutes."]}}